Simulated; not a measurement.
{"formula": "MoNiSi", "space_group": "P2_1/m", "property": "relaxed structure and formation energy", "method": {"name": "r²SCAN", "program": "dft", "known_error": "On alloys and other crystals with few anions or none in our tests, it missed measured formation enthalpies by 0.05 eV per atom and volumes by 1.5% on average. Its competing phases and elements may have used any of our builds. Put on one zero, their energies agreed within 0.13 meV per atom in nine of ten, but about one magnetic run in fifty ended in another state."}, "notes": ["A learned potential took the relaxation's first steps, and DFT finished it. No distortion of lower symmetry was looked for, except any that an order of spins or orbitals brings, so the crystal may be unstable against one.", "The hull is built from a list of measured and predicted phases of these elements, in the same method. Most of those were relaxed by a learned potential and then loosely by DFT, which in a few left the potential's cell as it was.", "In our tests the cohesive energies of 22 transition metals missed by 0.4 eV per atom on average, and a compound carries its elements' errors in proportion.", "The states at the Fermi level are averaged over about 0.1 eV.", "A label such as Mo1 counts that element's sites, in the structure's order.", "The formation energy is relative to bcc Mo, ferromagnetic fcc Ni and diamond Si."], "structure": {"cell": {"a": 6.078, "b": 3.563, "c": 10.46, "beta": 90.54}, "sites": [["Mo", "2e", 0.0234, 0.25, 0.2095], ["Mo", "2e", 0.5268, 0.25, 0.1208], ["Mo", "2e", 0.6413, 0.25, 0.4209], ["Ni", "2e", 0.0099, 0.25, 0.5851], ["Ni", "2e", 0.1466, 0.25, 0.96], ["Ni", "2e", 0.6384, 0.25, 0.7021], ["Si", "2e", 0.2302, 0.25, 0.4116], ["Si", "2e", 0.2674, 0.25, 0.7481], ["Si", "2e", 0.7667, 0.25, 0.9158]], "relaxed_in": "r²SCAN", "before_relaxation": {"source": "a calculated one from the Alexandria database", "space_group": "P2_1/m", "cell": {"a": 6.108, "b": 3.61, "c": 10.521, "beta": 90.56}, "sites": [["Mo", "2e", 0.0227, 0.25, 0.2096], ["Mo", "2e", 0.5273, 0.25, 0.1208], ["Mo", "2e", 0.6426, 0.25, 0.4201], ["Ni", "2e", 0.0093, 0.25, 0.5855], ["Ni", "2e", 0.1476, 0.25, 0.96], ["Ni", "2e", 0.6381, 0.25, 0.7025], ["Si", "2e", 0.232, 0.25, 0.412], ["Si", "2e", 0.2677, 0.25, 0.7483], ["Si", "2e", 0.7659, 0.25, 0.9156]]}}, "values": {"formation_energy_eV_per_atom": -0.453, "energy_above_hull_meV_per_atom": 59, "cohesive_energy_eV_per_atom": 5.44, "band_gap_eV": 0.0, "states_at_fermi_level_per_eV_per_atom": 0.73, "unenhanced_sommerfeld_coefficient_mJ_per_K2_per_mol_of_atoms": 1.72, "density_g_per_cm3": 8.04, "volume_Å3_per_atom": 12.58, "magnetic_order": "none", "dimensions_of_bonding": 3, "is_polar": false, "nearest_neighbours_Å": {"Ni–Si": 2.26, "Mo–Si": 2.45}, "neighbours": {"Mo1": "5 Si (1 at 2.45, 2 at 2.55 and 2 at 2.56 Å), 7 Ni at 2.71 to 2.87 Å and 3 Mo (1 at 3.15, 1 at 3.21 and 1 at 3.22 Å)", "Mo2": "5 Si (2 at 2.55, 2 at 2.57 and 1 at 2.60 Å), 5 Ni (2 at 2.77, 2 at 2.80 and 1 at 2.85 Å) and 5 Mo (2 at 3.11, 1 at 3.15 and 2 at 3.21 Å)", "Mo3": "5 Si (1 at 2.50, 2 at 2.57 and 2 at 2.61 Å), 6 Ni (4 at 2.77, 1 at 2.81 and 1 at 2.94 Å) and 4 Mo (2 at 2.99, 1 at 3.21 and 1 at 3.22 Å)", "Ni1": "4 Si (1 at 2.27 and 3 at 2.30 Å), 3 Ni (2 at 2.52 and 1 at 2.58 Å) and 5 Mo (2 at 2.77, 2 at 2.80 and 1 at 2.81 Å) [distorted cuboctahedron]", "Ni2": "4 Si (2 at 2.26, 1 at 2.34 and 1 at 2.35 Å), 2 Ni at 2.66 Å and 6 Mo at 2.71 to 2.85 Å [distorted cuboctahedron]", "Ni3": "4 Si (2 at 2.29, 1 at 2.31 and 1 at 2.36 Å), 1 Ni at 2.58 Å and 7 Mo (4 at 2.77, 2 at 2.87 and 1 at 2.94 Å)", "Si1": "5 Ni (1 at 2.27, 2 at 2.29 and 2 at 2.30 Å) and 4 Mo (1 at 2.45, 1 at 2.50 and 2 at 2.61 Å)", "Si2": "3 Ni (1 at 2.30, 1 at 2.31 and 1 at 2.34 Å) and 6 Mo (2 at 2.55 and 4 at 2.57 Å)", "Si3": "4 Ni (2 at 2.26, 1 at 2.35 and 1 at 2.36 Å) and 5 Mo (2 at 2.55, 2 at 2.56 and 1 at 2.60 Å)"}, "shortest_distances_of_other_pairs_Å": {"Si–Si": 3.49}, "lowest_mixture_of_other_formulas": [{"formula": "Ni2Si", "space_group": "Pnma", "share_of_atoms": 0.5, "formation_energy_eV_per_atom": -0.529, "structure_is_from": "the Materials Project"}, {"formula": "Mo5Si3", "space_group": "I4/mcm", "share_of_atoms": 0.333, "formation_energy_eV_per_atom": -0.399, "structure_is_from": "the Materials Project"}, {"formula": "Mo3Si", "space_group": "Pm-3n", "share_of_atoms": 0.167, "formation_energy_eV_per_atom": -0.329, "structure_is_from": "the Materials Project"}], "energy_above_that_mixture_meV_per_atom": 0}, "notes_on_the_results": {"notes": ["The crystal lies 59 meV per atom above another structure of this formula, one from our own calculations in space group Cmcm. That structure has a formation energy of −0.512 eV per atom and 12.1 Å³ per atom, and is listed with 12 atoms in its primitive cell. On its own mesh of k-points, that structure's gap is zero in r²SCAN.", "No lower state came from starting with parallel or opposed spins. The first, coarse run had moments, which died in the relaxation."]}, "run_times": {"relaxation_and_ground_state": ["The learned potential PET-OMat, first guess at the structure, which DFT may not use (18 atoms): 10 s on 4 vCPUs (AMD EPYC).", "r²SCAN single point (18 atoms, 48 k-points, spin-polarised): 71 s on 4 vCPUs (Intel Xeon).", "r²SCAN single point, 11 runs: from 13 s (18 atoms, 168 k-points, light settings) to 40 s (18 atoms, 150 k-points, spin-polarised, light settings) on 16 vCPUs, summing to 4.3 min.", "r²SCAN relaxation, 2 runs (18 atoms, 160 k-points, spin-polarised, 7 steps): 96 s to 1.9 min each on 16 vCPUs (Intel Xeon).", "r²SCAN single point with band energies (18 atoms, 192 k-points, bands at 291 k-points): 34 s on 16 vCPUs (Intel Xeon).", "Together these used 2.3 vCPU-hours."]}}